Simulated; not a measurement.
{"formula": "Ba2CaCu2", "space_group": "P4/mbm", "property": "relaxed structure and formation energy", "method": {"name": "r²SCAN", "program": "dft", "known_error": "On alloys and other crystals with few anions or none in our tests, it missed measured formation enthalpies by 0.05 eV per atom and volumes by 1.5% on average. Its competing phases and elements may have used any of our builds. Put on one zero, their energies agreed within 0.13 meV per atom in nine of ten, but about one magnetic run in fifty ended in another state."}, "notes": ["A learned potential took the relaxation's first steps, and DFT finished it. No distortion of lower symmetry was looked for, except any that an order of spins or orbitals brings, so the crystal may be unstable against one.", "The hull is built from a list of measured and predicted phases of these elements, in the same method. Most of those were relaxed by a learned potential and then loosely by DFT, which in a few left the potential's cell as it was.", "In our tests the cohesive energies of 22 transition metals missed by 0.4 eV per atom on average, and a compound carries its elements' errors in proportion.", "The states at the Fermi level are averaged over about 0.1 eV.", "The formation energy is relative to bcc Ba, fcc Ca and fcc Cu.", "Our list of phases has no other structure of this formula, so none was compared."], "values": {"formation_energy_eV_per_atom": 0.039, "energy_above_hull_meV_per_atom": 106, "cohesive_energy_eV_per_atom": 2.75, "band_gap_eV": 0.0, "states_at_fermi_level_per_eV_per_atom": 0.58, "unenhanced_sommerfeld_coefficient_mJ_per_K2_per_mol_of_atoms": 1.37, "density_g_per_cm3": 4.36, "volume_Å3_per_atom": 33.69, "magnetic_order": "none", "dimensions_of_bonding": 3, "is_polar": false, "nearest_neighbours_Å": {"Cu–Cu": 2.51, "Ba–Cu": 3.38, "Ca–Cu": 3.46}, "neighbours": {"Ba": "6 Cu (4 at 3.38 and 2 at 3.55 Å) and 4 Ca at 3.92 Å", "Ca": "4 Cu at 3.46 Å and 8 Ba at 3.92 Å [distorted cuboctahedron]", "Cu": "1 Cu at 2.51 Å, 6 Ba (4 at 3.38 and 2 at 3.55 Å) and 2 Ca at 3.46 Å"}, "lowest_mixture_of_other_formulas": [{"formula": "Ba", "share_of_atoms": 0.4}, {"formula": "CaCu5", "space_group": "P6/mmm", "share_of_atoms": 0.3, "formation_energy_eV_per_atom": -0.115, "structure_is_from": "the Materials Project"}, {"formula": "CaCu", "space_group": "P2_1/m", "share_of_atoms": 0.3, "formation_energy_eV_per_atom": -0.108, "structure_is_from": "the Materials Project"}], "energy_above_that_mixture_meV_per_atom": 106}, "structure": {"cell": {"a": 8.458, "c": 4.709}, "sites": [["Ba", "4g", 0.173, 0.673, 0], ["Ca", "2b", 0, 0, 0.5], ["Cu", "4h", 0.3951, 0.8951, 0.5]], "relaxed_in": "r²SCAN", "before_relaxation": {"source": "a calculated one from the Alexandria database", "space_group": "P4/mbm", "cell": {"a": 8.458, "c": 4.727}, "sites": [["Ba", "4g", 0.1735, 0.6735, 0], ["Ca", "2b", 0, 0, 0.5], ["Cu", "4h", 0.3913, 0.8913, 0.5]]}}, "notes_on_the_results": {"notes": ["No lower state came from starting with parallel spins."]}, "run_times": {"relaxation_and_ground_state": ["The learned potential PET-MAD, first guess at the structure, which DFT may not use (10 atoms): 13 s on 4 vCPUs (AMD EPYC).", "r²SCAN single point, 5 runs (10 atoms): from 10 s (90 k-points, light settings) to 19 s (90 k-points, spin-polarised, light settings) on 4 vCPUs (AMD EPYC), summing to 73 s.", "r²SCAN relaxation (10 atoms, 128 k-points, 4 steps): 11 s on 16 vCPUs (AMD EPYC).", "r²SCAN single point with band energies (10 atoms, 160 k-points, bands at 98 k-points): 16 s on 16 vCPUs (AMD EPYC).", "Together these used 13 vCPU-minutes."]}}